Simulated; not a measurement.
{"formula": "Sr2CoTcO6", "space_group": "P-1", "property": "relaxed structure and formation energy", "method": {"name": "r²SCAN+U (U = 2.3 eV on Co)", "program": "dft", "known_error": "On oxides and halides with a U in our tests, it missed measured formation enthalpies by 0.03 eV per atom and volumes by 1% on average. Its competing phases and elements may have used any of our builds. Put on one zero, their energies agreed within 0.13 meV per atom in nine of ten, but about one magnetic run in fifty ended in another state."}, "notes": ["A learned potential took the relaxation's first steps, and DFT finished it. No distortion of lower symmetry was looked for, except any that an order of spins or orbitals brings, so the crystal may be unstable against one.", "The hull is built from a list of measured and predicted phases of these elements, in the same method. Most of those were relaxed by a learned potential and then loosely by DFT, which in a few left the potential's cell as it was.", "The energies of the metals with a U, and of O₂, F₂ and Cl₂, each have a shift that is fitted to measured formation enthalpies.", "The density takes Tc's mass number as 98.", "A label such as O1 counts that element's sites, in the structure's order.", "The formation energy is relative to fcc Sr (ferromagnetic in r²SCAN, unlike the real metal; the moments lower that metal by about 8 meV per Sr atom), Co's fitted energy, hcp Tc and O₂'s fitted energy.", "Technetium has no stable isotope, so this crystal is radioactive.", "Its gap is called direct or indirect in the zone of the magnetic cell, which is twice as large as the crystal's primitive cell and folds its bands.", "r²SCAN+U can choose the wrong magnetic order, or give one to a crystal that really has none.", "With a U, an order of the d orbitals can distort a crystal far more than it really does."], "caution": "Some of these results are doubtful; see the notes after them.", "values": {"formation_energy_eV_per_atom": -2.333, "energy_above_hull_meV_per_atom": 0, "band_gap_eV": 0.25, "gap_is_direct": false, "least_direct_gap_eV": 0.35, "density_g_per_cm3": 5.83, "volume_Å3_per_atom": 12.2, "magnetic_order": "antiferromagnetic", "kind_of_order_is_decided_in_this_method": true, "net_moment_μB_per_formula_unit": 0.0, "dimensions_of_bonding": 3, "is_polar": false, "nearest_neighbours_Å": {"Tc–O": 1.87, "Co–O": 2.02, "Sr–O": 2.55}, "neighbours": {"Sr": "12 O at 2.55 to 3.08 Å [SrO₁₂ cuboctahedron]", "Co": "6 O (2 at 2.02, 2 at 2.06 and 2 at 2.09 Å) [CoO₆ octahedron]", "Tc": "6 O (2 at 1.87 and 4 at 1.93 Å) [TcO₆ octahedron]", "O1": "1 Tc at 1.87 Å, 1 Co at 2.06 Å (Tc–O–Co 163°) and 4 Sr (1 at 2.60, 1 at 2.62 and 2 at 3.01 Å)", "O2": "1 Tc at 1.93 Å, 1 Co at 2.09 Å (Tc–O–Co 175°) and 4 Sr at 2.68 to 2.84 Å", "O3": "1 Tc at 1.93 Å, 1 Co at 2.02 Å (Tc–O–Co 163°) and 4 Sr at 2.55 to 3.08 Å"}, "shortest_distances_of_other_pairs_Å": {"Sr–Tc": 3.39, "Sr–Co": 3.4, "Sr–Sr": 3.88, "Co–Tc": 3.89}, "lowest_mixture_of_other_formulas": [{"formula": "Sr7Tc4O19", "space_group": "P-1", "share_of_atoms": 0.353, "formation_energy_eV_per_atom": -2.532, "structure_is_by_analogy": true}, {"formula": "Sr2TcO4", "space_group": "I4/mmm", "share_of_atoms": 0.261, "formation_energy_eV_per_atom": -2.706, "structure_is_from": "the Materials Project"}, {"formula": "Co3O4", "space_group": "Fd-3m", "share_of_atoms": 0.233, "formation_energy_eV_per_atom": -1.309, "structure_is_from": "the Materials Project"}, {"formula": "Sr11Tc4O24", "space_group": "I4_1/a", "share_of_atoms": 0.153, "formation_energy_eV_per_atom": -2.637, "structure_is_by_analogy": true}], "energy_above_that_mixture_meV_per_atom": -25}, "structure": {"cell": {"a": 5.504, "b": 5.52, "c": 5.557, "alpha": 119.1, "beta": 119.24, "gamma": 90.36}, "sites": [["Sr", "2i", 0.2518, 0.7502, 0.5019], ["Co", "1a", 0, 0, 0], ["Tc", "1e", 0.5, 0.5, 0], ["O", "2i", 0.2228, 0.2974, 0.9966], ["O", "2i", 0.2525, 0.2728, 0.5195], ["O", "2i", 0.3027, 0.7907, 0.0195]], "relaxed_in": "r²SCAN+U (U = 2.3 eV on Co)", "before_relaxation": {"source": "a calculated one, made by putting other elements into a structure from the Materials Project or the Crystallography Open Database and relaxing it with the learned potential PET-OMat", "space_group": "I4/m", "cell": {"a": 5.592, "c": 7.975}, "sites": [["Sr", "4d", 0, 0.5, 0.25], ["Co", "2a", 0, 0, 0], ["Tc", "2b", 0, 0, 0.5], ["O", "4e", 0, 0, 0.2591], ["O", "8h", 0.2217, 0.2977, 0]]}}, "notes_on_the_results": {"notes": ["The crystal's relaxation began in space group I4/m with 10 atoms in the primitive cell, and didn't keep that symmetry.", "Through its 12 O, Sr shares faces with 6 Sr, 4 Co and 4 Tc, and corners with 12 Sr. Through its 6 O, Co shares faces with 8 Sr, and corners with 6 Tc. Through its 6 O, Tc shares faces with 8 Sr, and corners with 6 Co.", "Another structure of this formula, one from our own calculations in space group I4/m, lies 3 meV per atom above the crystal, which counts as a tie, and has nearly the same volume.", "Occupations of the d shells' natural orbitals, out of 1 for each spin, with U = 2.3 eV on Co: Co, majority 1.00, 0.99 × 3, 0.98 and minority 0.96, 0.94, 0.14, 0.12, 0.09.", "The electrons with a U may settle in several states, and this is the lowest that a search found in this cell. The orbitals with a U have less symmetry than the starting structure, and the atoms were free to follow.", "The crystal has moments on Tc, which has no U, and in our tests on such compounds so narrow a gap in r²SCAN+U was typically a seventh of HSE06's."]}, "run_times": {"relaxation_and_ground_state": ["r²SCAN+U single point, 2 runs (10 atoms, 4×4×4 k-mesh, spin-polarised): 93 s to 6.4 min each on 4 vCPUs (Intel Xeon).", "r²SCAN+U search for the lowest filling of the orbitals, 3 runs (spin-polarised, light settings): from 3.3 min (10 atoms, 3×3×3 k-mesh) to 3.6 min (20 atoms, 12 k-points) on 4 vCPUs (Intel Xeon), summing to 10 min.", "r²SCAN+U single point, 6 runs: from 17 s (20 atoms, 24 k-points, spin-polarised, light settings) to 51 s (10 atoms, 80 k-points, spin-polarised) on 4 vCPUs (Intel Xeon), summing to 3.0 min.", "r²SCAN+U single point, 24 runs (spin-polarised, light settings): from 11 s (10 atoms, 6×6×6 k-mesh) to 44 s (20 atoms, 108 k-points) on 16 vCPUs (Intel Xeon), summing to 10 min.", "r²SCAN+U relaxation, 11 runs: from 50 s (10 atoms, 7×7×7 k-mesh, 8 steps) to 11 min (10 atoms, 7×7×7 k-mesh, spin-polarised, 26 steps) on 16 vCPUs (Intel Xeon), summing to 27 min.", "r²SCAN+U single point with band energies, 3 runs (20 atoms, 405 k-points, spin-polarised): from 1.8 min (bands at 15 k-points) to 2.6 min (bands at 276 k-points) on 16 vCPUs (Intel Xeon), summing to 6.2 min.", "Together these used 13 vCPU-hours."]}}